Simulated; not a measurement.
{"property": "how strain changes a point defect's energies", "host": "hcp Ru", "formula": "Ru", "defect": "S on a site of Ru", "symbol": "S_Ru", "method": "Plane-wave PAW DFT, in a supercell of 96 sites with 6×6×6 k-points, Methfessel–Paxton smearing of 0.2 eV and the defect's own symmetry, at 0 K and without vibrations, dispersion or spin–orbit coupling. It started on that site and was rattled and relaxed, and no other site was searched. PBEsol relaxed the atoms to 0.005 eV/Å without strain, and to 0.01 at each strain of the series. r²SCAN and RPBE each moved the atoms again, without strain. Each method has its own lattice and elastic constants, and its cutoff's middle is 390 eV in PBEsol, 450 eV in r²SCAN and 390 eV in RPBE. Each relaxed cell was searched for lower electronic states of that symmetry. A strained one starts from the unstrained structure and magnetic order, so another form may come lower under strain. Dipoles come from the stress less the perfect supercell's, averaged over the defect's own symmetry.", "known_error": "On about 4×4×4 k-points the main method (PBEsol, or RPBE in Fe, Co and Ni) missed 63 measured volumes of solutes and vacancies in elemental metals by just over 25% of their mean size on average, with every clear sign right, which narrowly fails a mark that was set beforehand. It was worst in iron and for both vacancies that were checked, whose contractions came out about twice the measured ones. No compound was checked. The series' departures from straight lines depend on the k-mesh, and are unsure.", "definitions": "Strain and stress are positive in tension. The conventional cell's a lies along x and its b in the plane of x and y, and tensors are listed as xx, yy, zz, yz, xz and xy. The elastic dipole is minus the formation energy's slope in the strain, with the atoms' chemical potentials fixed. The relaxation volume is that energy's slope in the pressure, where 1 Å³ is 6.24 meV/GPa. It's the crystal's change of volume at a fixed number of sites. An atom's listed neighbours are only its nearest, and may leave out bonds that are over about a tenth longer. Under biaxial strain the crystal is a film on the named plane with a free face, and under uniaxial stress a bar along the named direction with free sides, both by linear elasticity.", "notes": ["In this host the slopes under biaxial strain or uniaxial stress may depend on the k-mesh. In three of eight repeats on a finer k-mesh in non-cubic metals, a single defect's slope under biaxial strain or uniaxial stress moved by 12 to 17%, while its volume held.", "At a uniaxial strain of +1% in PBEsol, the defect may have changed its form, as an atom moved 0.33 Å."], "host_crystal": {"space_group": "P6_3/mmc", "a_b_c_Å": {"PBEsol": [2.691, 2.691, 4.247], "r²SCAN": [2.704, 2.704, 4.262], "RPBE": [2.734, 2.734, 4.312]}, "volume_per_atom_Å3": {"PBEsol": 13.32, "r²SCAN": 13.49, "RPBE": 13.96}, "bulk_modulus_GPa": {"PBEsol": 347, "r²SCAN": 338, "RPBE": 296}, "elastic_constants_in_PBEsol_GPa": {"C11": 630, "C12": 203, "C13": 189, "C33": 711, "C44": 209, "C66": 214}}, "structure_in_PBEsol": {"point_group_within_0.04_Å": "3m", "in_words": "One S has 3 Ru at 2.35 Å, and lies 0.41 Å from a site of Ru, which in the perfect crystal has 12 neighbours at a mean 2.66 Å.", "nearest_atoms_Å": ["S 0.00 0.00 0.00", "Ru 1.38 -0.79 1.73", "Ru -1.38 -0.79 1.73", "Ru 0.00 1.59 1.73"]}, "Bader_charges_and_volumes_in_PBEsol": "S -0.44 e and 13.3 Å³", "elastic_dipole_eV": {"PBEsol": [0.6, 0.6, 5.4, 0.0, 0.0, 0.0], "r²SCAN": [1.6, 1.6, 7.2, 0.0, 0.0, 0.0], "RPBE": [1.9, 1.9, 6.9, 0.0, 0.0, 0.0]}, "relaxation_volume_Å3": {"PBEsol": 0.9, "r²SCAN": 1.6, "RPBE": 1.8}, "slopes_of_the_formation_energy": {"meV_per_%_of_biaxial_strain": {"(0 0 1)": {"PBEsol": 16, "r²SCAN": 6, "RPBE": -2}}, "meV_per_%_of_strain_under_uniaxial_stress": {"[1 0 0]": {"PBEsol": 6, "r²SCAN": 2, "RPBE": -1}}}, "agreement_of_the_methods": "Each of the defect's volumes and slopes has 3 methods. Of the 2 that aren't close to zero, they differ on the sign of 1 (the biaxial slope for the defect on (0 0 1)), and their range is a median 80% of the largest size.", "series_in_PBEsol": {"hydrostatic_pressure": {"volume_change_%": [-1.5, 0.0, 1.5], "pressure_GPa": [5.41, 0.0, -5.01], "defect": {"change_in_formation_energy_meV": [23, 0, -39], "mean_distance_from_S_to_its_3_nearest_Ru_Å": [2.362, 2.349, 2.34]}}, "biaxial_strain_on_(0 0 1)": {"strain_%": [-2.0, -1.0, 0.0, 1.0, 2.0], "stress_GPa": [-16.55, -7.79, 0.0, 6.87, 12.88], "volume_change_per_unit_strain": 1.47, "defect": {"change_in_formation_energy_meV": [-100, -34, 0, -2, -44], "mean_distance_from_S_to_its_3_nearest_Ru_Å": [2.351, 2.35, 2.349, 2.348, 2.348]}}, "uniaxial_stress_along_[1 0 0]": {"strain_%": [-1.0, 0.0, 1.0], "stress_GPa": [-5.65, 0.0, 5.15], "volume_change_per_unit_strain": 0.54, "defect": {"change_in_formation_energy_meV": [-16, 0, -16], "mean_distance_from_S_to_its_3_nearest_Ru_Å": [2.36, 2.349, 2.423]}}}, "run_times": ["PBEsol relaxation, in the DFT code (96 atoms): 97 s on 32 vCPUs (AMD EPYC).", "PBEsol relaxation and search for lower states of the perfect supercell, in the DFT code (96 atoms): 78 s on 32 vCPUs (AMD EPYC).", "PBEsol relaxation and search for lower states, in the DFT code, 2 runs (96 atoms): 618 to 2,182 s each on 32 vCPUs (Intel Xeon).", "PBEsol relaxations and searches for lower states under strain of the perfect supercell, in the DFT code, 3 runs (96 atoms): 152 to 347 s each on 32 vCPUs (AMD EPYC).", "PBEsol relaxations and searches for lower states under strain, in the DFT code, 3 runs (96 atoms): 1,063 to 2,078 s each on 32 vCPUs (AMD EPYC).", "r²SCAN relaxation and search for lower states of the perfect supercell, in the DFT code (96 atoms): 107 s on 32 vCPUs (AMD EPYC).", "r²SCAN relaxation and search for lower states, in the DFT code (96 atoms): 857 s on 32 vCPUs (AMD EPYC).", "RPBE relaxation and search for lower states of the perfect supercell, in the DFT code (96 atoms): 71 s on 32 vCPUs (AMD EPYC).", "RPBE relaxation and search for lower states, in the DFT code (96 atoms): 546 s on 32 vCPUs (Intel Xeon)."]}